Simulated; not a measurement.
{"series": "The resistivity of foreign atoms on the Al site of Al2La", "what_changes": "the foreign element", "about": "These values are gathered from the members' own records, and the series may have further members that aren't given here. A pair of members is compared in the methods that have both. The methods disagree on it if two put it in opposite orders, each by more than any stated margin, and it's otherwise too close to tell if one is within that margin. Signs are counted likewise. A percentage is null where the mean size is within the margin. Agreement between methods doesn't show that they're right.", "quantities": [{"quantity": "the added resistivity in the dilute limit, in µΩ·cm per at.%, as a mean over directions", "methods_and_checks": ["The cold residual resistivity of a lone relaxed defect, by plane-wave PAW DFT, with no spin–orbit coupling. This method passed its lab check on elemental metals. The main method differed from the measured residual resistivities of 67 solutes and vacancies, in 12 elemental metals, by 30% on average, where our limit for passing is 35%. The 6 vacancies were off by a factor of 1.6 on average (5 too high), and the 12 solutes in cobalt by a factor of 1.6 on average (11 too low). The worst was a magnetic solute, too low by a factor of 4.9 in r²SCAN, but within a quarter in three other functionals. The main method differed from 6 less certain values, among them Ru's only two, by a factor of 2.3 on average. We found no measurement for Rh, Ir or a compound."], "members": [{"member": "C beside a vacancy on the Al site", "note": "In r²SCAN it lies 0.2 eV above two separate defects, C between the sites and a vacancy on the Al site, so it's probably only metastable against parting into those.", "r²SCAN": 48.9, "PBEsol": 44.0, "RPBE": 45.6, "LAK": 52.0}, {"member": "N bound to a vacancy on the Al site", "r²SCAN": 48.0, "PBEsol": 43.7, "RPBE": 43.5, "LAK": 50.0}, {"member": "O bound to a vacancy on the Al site", "r²SCAN": 48.5, "PBEsol": 44.7, "RPBE": 44.9, "LAK": 50.9}, {"member": "Cl bound to a vacancy on the Al site", "r²SCAN": 41.3, "PBEsol": 38.2, "RPBE": 38.9, "LAK": 41.8}], "agreement": {"margin": 0.1, "all methods": {"on_each_member's_sign": {"agree": 4, "disagree": 0}, "on_each_pair's_order": {"agree": 5, "disagree": 1}}, "PBEsol against r²SCAN": {"on_each_member's_sign": {"agree": 4, "disagree": 0}, "on_each_pair's_order": {"agree": 5, "disagree": 1}, "mean_difference": -4.02, "mean_absolute_difference_as_percent_of_the_mean_size": 8.6, "mean_absolute_difference_in_changes_between_members_as_percent_of_their_mean_size": 25.3}, "RPBE against r²SCAN": {"on_each_member's_sign": {"agree": 4, "disagree": 0}, "on_each_pair's_order": {"agree": 6, "disagree": 0}, "mean_difference": -3.45, "mean_absolute_difference_as_percent_of_the_mean_size": 7.4, "mean_absolute_difference_in_changes_between_members_as_percent_of_their_mean_size": 28.3}, "LAK against r²SCAN": {"on_each_member's_sign": {"agree": 4, "disagree": 0}, "on_each_pair's_order": {"agree": 6, "disagree": 0}, "mean_difference": 2.0, "mean_absolute_difference_as_percent_of_the_mean_size": 4.3, "mean_absolute_difference_in_changes_between_members_as_percent_of_their_mean_size": 35.2}}}]}